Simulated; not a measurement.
{"formula": "EuCr(PO4)2", "space_group": "C2/c", "property": "Mössbauer parameters", "of": {"nucleus": "151Eu"}, "method": {"name": "r²SCAN", "program": "dft", "known_error": "In our tests its isomer shifts missed 26 measured ones by 1.3 mm/s on average, of a range of 14."}, "notes": ["The parameters are for atoms at rest. Velocities are for the γ ray of 21.54 keV. They are calculated without the U, on the structure and in the magnetic order that r²SCAN+U gave. The coupling is eQVzz, for the ground level's tabulated quadrupole moment Q of +903 mb (Stone, IAEA, INDC(NDS)-0833, 2021).", "The isomer shift is against EuF₃, from the density at the nucleus by a straight line that is fitted to the measured shifts of 26 sites. It spreads the shifts of Eu(II) about half as widely again as they are measured. For Eu(III) it has held only in oxides and a fluoride. Beside Cl and Br, r²SCAN left that ion partly divalent, and its shift 4 mm/s too low. We haven't compared this nucleus's calculated couplings with measured ones.", "Spin–orbit coupling is left out, which can move the gradients at and beside Eu. In our tests it moved some heavy elements' by next to nothing, and Bi's in Bi₂Se₃ by over half.", "The gradients are those of the magnetic state, whose order, uneven filling of the orbitals or slight distortion can give a site a gradient or an asymmetry that the structure's symmetry forbids.", "In a metal, Eu that is really trivalent or of intermediate valence can come out too nearly divalent, with a shift that is several mm/s too low.", "The remaining notes are on the crystal's structure and ground state.", "r²SCAN can make the volume of a compound of divalent Eu 5% too small. It also binds trivalent Eu too weakly, by about 0.6 eV for each Eu atom beyond its usual error, in our test against measurement.", "r²SCAN+U can choose the wrong magnetic order, or give one to a crystal that really has none."], "caution": "The crystal's structure or ground state is in some doubt; see the notes after the results.", "values": {"sites": {"Eu": {"isomer_shift_mm_per_s": -3.2, "quadrupole_coupling_mm_per_s": null}}}, "structure": {"cell": {"a": 15.719, "b": 5.165, "c": 7.923, "beta": 116.97}, "sites": [["Eu", "4e", 0, 0.6665, 0.25], ["Cr", "4c", 0.25, 0.25, 0], ["P", "8f", 0.1405, 0.2315, 0.2571], ["O", "8f", 0.0419, 0.2826, 0.0922], ["O", "8f", 0.136, 0.0312, 0.8487], ["O", "8f", 0.1567, 0.4568, 0.3994], ["O", "8f", 0.2228, 0.223, 0.2085]], "relaxed_in": "r²SCAN+U (U = 1 eV on Cr)", "starting_structure": "a guess, made by putting other elements into another crystal's structure, and relaxing or resizing it with learned potentials"}, "ground_state": {"method": "r²SCAN+U", "program": "dft", "energy_above_hull_meV_per_atom": 2, "magnetic_order": "ferromagnetic", "kind_of_order_is_decided_in_this_method": false}, "notes_on_the_results": {"notes": ["At Eu the calculation gives a quadrupole coupling eQVzz of −13.31 mm/s, from Vzz = −10.6 at 39° to its shortest bond (to O) and η = 0.59, with Vzz in 10²¹ V/m².", "No quadrupole coupling is given as a value, since the f shell isn't half full, and this calculation can't be relied on for which of its orbitals are filled.", "No hyperfine field is given, since in our tests at Eu and Gd its contact part was 3 to 8 times the whole measured field.", "The remaining notes are on the crystal's structure and ground state.", "Its Eu has a moment of about 6 μB, which marks it as trivalent, or nearly so. The real trivalent ion has no moment in its ground state, since its orbital moment, which is left out here, cancels its spin. r²SCAN+U also puts its one empty majority-spin 4f level at or just above the Fermi level, which closes any real gap or makes it far too narrow.", "The magnetic order is undecided, since the lowest states are too close to rank with confidence.", "The electrons with a U may settle in several states, and this is the lowest that a search found in this cell.", "The ground state's Fermi level lies about 0.3 eV below a gap of about 2.7 eV, with 2 holes between them for every 24 atoms. r²SCAN puts europium's filled 4f states too high, which often closes a gap, and then makes its magnetic order unreliable. In that functional the crystal's electrons nearly fill whole bands, so the real one may well be a semiconductor."]}, "run_times": {"this_property": ["r²SCAN single point (24 atoms, 36 k-points, spin-polarised): 4.7 min on 4 vCPUs (Intel Xeon).", "r²SCAN single point (24 atoms, 320 k-points, spin-polarised): 2.5 min on 16 vCPUs (AMD EPYC).", "r²SCAN single point with electric field gradients, 2 runs (24 atoms, spin-polarised): 6.8 min (320 k-points) and 13 min (784 k-points) on 16 vCPUs (Intel Xeon).", "Together these used 6.3 vCPU-hours."]}}